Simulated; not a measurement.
{"formula": "ZrMnSi", "space_group": "Pnma", "property": "magnetocrystalline anisotropy and orbital moments", "method": {"name": "r²SCAN with spin–orbit coupling, in the projected form, by second variation, summed by tetrahedra, without the spins' canting", "program": "dft", "known_error": "On 20 ferromagnetic metals in our tests, given their measured structures and orders, it had the measured easy direction for 16 and the anisotropy constant within a factor of two for 10, but another order can reverse its sign. r²SCAN has no unique form for spins that can tilt. On 60 random magnets with small cells, in the DFT code but with smearing, older PAW data and coarser k-meshes, the spin–orbit part in its multicollinear form, which we trust less, differed from the projected form's by a median of 21%, and had the other sign for 6."}, "notes": ["In the calculated order, spins are opposed in all of the Mn–Mn pairs at 2.88 Å and in none at 3.86 Å. The real crystal's pattern can be another.", "The anisotropy is for 0 K, and includes the dipolar energy. We haven't tested the orbital moments against measurements.", "The remaining notes are on the crystal's structure and ground state.", "r²SCAN can give a metal moments that are too large, or that the real one lacks, and can choose the wrong order.", "r²SCAN's large moments on Mn made several metals' volumes over 5% too large in our tests."], "caution": "Some of these results are doubtful; see the notes after them.", "structure": {"cell": {"a": 6.555, "b": 3.859, "c": 7.702}, "sites": [["Zr", "4c", 0.0228, 0.25, 0.1773], ["Mn", "4c", 0.1458, 0.25, 0.5613], ["Si", "4c", 0.2712, 0.25, 0.8741]], "relaxed_in": "r²SCAN", "starting_structure": "a calculated one from the Materials Project"}, "values": {"anisotropy_constant_MJ_per_m3": 0.045, "anisotropy_energy_meV_per_magnetic_atom": 0.014, "easy_axis": "c", "hard_axis": "b", "direction_is_clear_of_the_k_point_error": true, "orbital_moments_μB": {"spins along c": {"Zr": -0.007, "Mn": 0.009}, "spins along a": {"Zr": -0.005, "Mn": 0.013}}}, "ground_state": {"method": "r²SCAN", "program": "dft", "energy_above_hull_meV_per_atom": 0, "magnetic_order": "antiferromagnetic"}, "notes_on_the_results": {"notes": ["Spin–orbit coupling is added to the collinear state by second variation. In r²SCAN the spin moments within atomic spheres are Zr ±0.15, Mn ±3.24 μB.", "The easiest direction is c. Spins along a cost 0.0137 meV per magnetic atom more, and along b, the hardest, 0.0738. The barrier between the first two is K = 0.045 MJ/m³, to within about 0.019 from the k-points and how they are summed.", "In meV per magnetic atom, the energy along a less that along c is made of +0.0024 from spin–orbit coupling in second variation with smearing, −0.0023 from removing the smearing and +0.0135 from the dipolar fields between the atoms (without a sample's shape). Half the change in each element's spin–orbit energy is Zr +0.0394, Mn −0.0354, Si −0.0017. That splits what two elements cause together equally between them, and would add up to the first part if second order were exact. The shares leave out what removing the smearing adds, so they are at best a rough guide to which element causes the anisotropy.", "Orbital moments are means over a site's atoms, projected on orthogonalised (Löwdin) atomic orbitals, in second variation, and positive where parallel to the atom's spin.", "The elements' parts nearly cancel, so second variation may be far off a self-consistent result.", "The dipolar part is summed over the spin density of the run without spin–orbit coupling. It leaves out each atom's field on itself, taking an atom to be all the points that lie nearest to it. With touching spheres as the atoms, it would be +0.0112 meV per magnetic atom, in place of +0.0135.", "In its projected form, r²SCAN sees the spin density only along the direction that is being tested, so a tilt of the spins away from that direction has no exchange field. Symmetry lets the spins cant when they lie along some of these directions. The projected form leaves out the energy of that canting, which can exceed the whole anisotropy, and reverse its sign.", "The finest k-mesh has 2,000 points. The directions' energies are summed on it by tetrahedra, which have no smearing but converge more slowly with the k-mesh. The density, the spin and orbital moments and the elements' shares have a Gaussian smearing of 0.1 eV. The PAW data and the cutoff, of 528 eV, are the defaults of the DFT code.", "The remaining notes are on the crystal's structure and ground state.", "Only estimates put some other structures of this formula higher, so one may still be lower. They rest partly on a stored DFT result in the DFT code's r²SCAN+rVV10, shifted by a fit to the scale of the DFT code's r²SCAN, and partly on a structure that a learned potential relaxed, and DFT didn't."]}, "run_times": {"this_property": ["r²SCAN single point (12 atoms, 250 k-points, spin-polarised): 71 s on 8 vCPUs (Intel Xeon).", "NumPy and SciPy, dipolar sum over the spin density: 11 s on 8 vCPUs (Intel Xeon).", "r²SCAN single point with force-theorem magnetic anisotropy, continued from the converged state (12 atoms, 250 k-points, 2,000-point k-mesh for the non-self-consistent bands, spin-polarised): 18 min on 8 vCPUs (Intel Xeon).", "Together these used 2.5 vCPU-hours."]}}